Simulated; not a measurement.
{"formula": "VCrPt6", "space_group": "P4/mmm", "property": "relaxed structure and formation energy", "method": {"name": "r²SCAN", "program": "our DFT code", "known_error": "On magnetic metals in our tests, it missed measured formation enthalpies by 0.08 eV per atom and volumes by 2% on average. Its competing phases and elements may have used any of our builds. Put on one zero, their energies agreed within 0.13 meV per atom in nine of ten, but about one magnetic run in fifty ended in another state."}, "notes": ["A learned potential took the relaxation's first steps, and DFT finished it. No distortion of lower symmetry was looked for, except any that an order of spins or orbitals brings, so the crystal may be unstable against one.", "The values with spin–orbit coupling rest on a further run, with no atom moved and the spins started along c. All the others leave it out. In our tests on six compounds, our DFT code and VASP differed by 0.01 eV per atom on average in the coupling's effect on the formation energy.", "The hull is built from a list of measured and predicted phases of these elements, in the same method. Most of those were relaxed by a learned potential and then loosely by DFT, which in a few left the potential's cell as it was.", "In our tests the cohesive energies of 22 transition metals missed by 0.4 eV per atom on average, and a compound carries its elements' errors in proportion.", "The states at the Fermi level are averaged over about 0.1 eV.", "A label such as Pt1 counts that element's sites, in the structure's order.", "The formation energy is relative to bcc V, antiferromagnetic bcc Cr and fcc Pt.", "Our list of phases has no other structure of this formula, so none was compared.", "r²SCAN puts the magnetic metals Cr, Fe and Co too low in energy beside many of their compounds, so one that has been made can seem unstable, most of all where that element is among its competing phases. In our tests, the formation energies of CoSb, Co₂P, Zr₂Co, HfCo₂, FeGe, FeSi and Cr₃Si lay about 0.1 to 0.2 eV per atom above measured ones, but those of Pt's alloys with Cr or Fe (CrPt₃, FePt, FePt₃ and Fe₃Pt) lay about as far below.", "r²SCAN can give a metal moments that are too large, or that the real one lacks, and can choose the wrong order."], "structure": {"cell": {"a": 3.891, "c": 7.813}, "sites": [["V", "1a", 0, 0, 0], ["Cr", "1b", 0, 0, 0.5], ["Pt", "1c", 0.5, 0.5, 0], ["Pt", "1d", 0.5, 0.5, 0.5], ["Pt", "4i", 0, 0.5, 0.246]], "relaxed_in": "r²SCAN", "before_relaxation": {"source": "a calculated one from the Alexandria database", "space_group": "P4/mmm", "cell": {"a": 3.919, "c": 7.844}, "sites": [["V", "1a", 0, 0, 0], ["Cr", "1b", 0, 0, 0.5], ["Pt", "1c", 0.5, 0.5, 0], ["Pt", "1d", 0.5, 0.5, 0.5], ["Pt", "4i", 0, 0.5, 0.246]]}}, "values": {"formation_energy_eV_per_atom": -0.447, "energy_above_hull_meV_per_atom": 0, "cohesive_energy_eV_per_atom": 5.73, "band_gap_eV": 0.0, "states_at_fermi_level_per_eV_per_atom": 1.02, "unenhanced_sommerfeld_coefficient_mJ_per_K2_per_mol_of_atoms": 2.4, "density_g_per_cm3": 17.88, "volume_Å3_per_atom": 14.78, "magnetic_order": "ferromagnetic", "kind_of_order_is_decided_in_this_method": true, "net_moment_μB_per_formula_unit": 4.26, "formation_energy_with_spin_orbit_eV_per_atom": -0.432, "band_gap_with_spin_orbit_eV": 0.0, "states_at_fermi_level_with_spin_orbit_per_eV_per_atom": 1.04, "dimensions_of_bonding": 3, "is_polar": false, "nearest_neighbours_Å": {"Pt–Pt": 2.73, "V–Pt": 2.73, "Cr–Pt": 2.75}, "neighbours": {"V": "12 Pt (8 at 2.73 and 4 at 2.75 Å) [cuboctahedron]", "Cr": "12 Pt (4 at 2.75 and 8 at 2.78 Å) [cuboctahedron]", "Pt1": "8 Pt at 2.73 Å and 4 V at 2.75 Å [cuboctahedron]", "Pt2": "4 Cr at 2.75 Å and 8 Pt at 2.78 Å [cuboctahedron]", "Pt3": "2 V at 2.73 Å, 8 Pt (2 at 2.73, 4 at 2.75 and 2 at 2.78 Å) and 2 Cr at 2.78 Å [cuboctahedron]"}, "shortest_distances_of_other_pairs_Å": {"V–V": 3.89, "Cr–Cr": 3.89, "V–Cr": 3.91}, "lowest_mixture_of_other_formulas": [{"formula": "V2CrPt9", "space_group": "P4/mmm", "share_of_atoms": 0.5, "formation_energy_eV_per_atom": -0.474, "structure_is_from": "Alexandria"}, {"formula": "VCr2Pt9", "space_group": "P4/mmm", "share_of_atoms": 0.5, "formation_energy_eV_per_atom": -0.407, "structure_is_from": "Alexandria"}], "energy_above_that_mixture_meV_per_atom": -6}, "notes_on_the_results": {"notes": ["The relaxed crystal is itself among the listed phases, one from Alexandria."]}, "run_times": {"relaxation_and_ground_state": ["The learned potential PET-OMat, first guess at the structure, which DFT may not use (8 atoms): 8 s on 4 vCPUs (AMD EPYC).", "Our DFT code, r²SCAN single point, 13 runs (spin-polarised): from 10 s (8 atoms, 64 k-points) to 49 s (16 atoms, 196 k-points, light settings) on 4 vCPUs (AMD EPYC), summing to 4.8 min.", "Our DFT code, r²SCAN single point, 5 runs (spin-polarised): from 15 s (16 atoms, 192 k-points, light settings) to 31 s (32 atoms, 100 k-points, light settings) on 16 vCPUs (AMD EPYC), summing to 1.8 min.", "Our DFT code, r²SCAN relaxation (8 atoms, 300 k-points, spin-polarised, 4 steps): 7 s on 16 vCPUs (AMD EPYC).", "Our DFT code, r²SCAN single point with band energies (8 atoms, 784 k-points, bands at 175 k-points, spin-polarised): 17 s on 16 vCPUs (AMD EPYC).", "Our DFT code, r²SCAN single point with density of states (8 atoms, 144 k-points, 1,152-point k-mesh for the density of states, spin-polarised): 28 s on 4 vCPUs (AMD EPYC).", "Our DFT code, r²SCAN+SOC single point with density of states (8 atoms, 144 k-points, 1,152-point k-mesh for the density of states): 28 s on 16 vCPUs (AMD EPYC).", "Together these used 64 vCPU-minutes."]}}